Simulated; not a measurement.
{"series": "CH2CHCCH2* + O* → CH2CCHCH* + OH*, on the clean faces of conductors", "what_changes": "the face", "about": "These values are gathered from the members' own records, and the series may have further members that aren't given here. A pair of members is compared in the methods that have both. The methods disagree on it if two put it in opposite orders, each by more than any stated margin, and it's otherwise too close to tell if one is within that margin. Signs are counted likewise. A percentage is null where the mean size is within the margin. Agreement between methods doesn't show that they're right.", "quantities": [{"quantity": "the reaction's energy, in eV", "methods_and_checks": ["Plane-wave PAW DFT. rev-vdW-DF2 made the structures and vibrations, from starts that learned potentials proposed, and r²SCAN+rVV10, optB88-vdW and RPBE are single points on those structures. optB88-vdW is close kin to rev-vdW-DF2, so their agreement shows little, and RPBE has no dispersion, so it binds large fragments too weakly. A star marks what is adsorbed. Each fragment is alone in its cell on a clean face, where a film that grows is crowded and rough. Energies are electronic, with no zero-point energy unless they say so. Against 9 binding energies of H, O and small molecules on Ru, Rh and Ir, derived from measurements, the mean absolute error was 0.33 eV (29% of the mean size) in rev-vdW-DF2, 0.49 (43%) in r²SCAN+rVV10, 0.33 (29%) in optB88-vdW and 0.29 (25%) in RPBE. In rev-vdW-DF2, all of them were too strong. RPBE's error is mostly that of NH₃ and two alkanes, which it binds too weakly or not at all. In rev-vdW-DF2, 7 differences between them of over 0.2 eV (0.61 on average) were 25% off, and 100% had the right sign. So rev-vdW-DF2 missed our pass mark (0.2 eV and 25%, with differences under 50% off and 85% right in sign). Trends between faces are barely tested. No measured case had a halogen, a precursor or a large ligand, or was on Mo or a compound."], "members": [{"member": "Ir(111)", "rev-vdW-DF2": 0.31, "r²SCAN+rVV10": 0.21, "optB88-vdW": 0.38, "RPBE": 0.33}, {"member": "Rh(111)", "rev-vdW-DF2": 0.2, "r²SCAN+rVV10": 0.07, "optB88-vdW": 0.28, "RPBE": 0.34}, {"member": "Ru(10-15)", "rev-vdW-DF2": 0.04, "r²SCAN+rVV10": 0.02, "optB88-vdW": 0.03, "RPBE": 0.16}], "agreement": {"margin": 0.05, "all methods but RPBE": {"on_each_member's_sign": {"agree": 2, "disagree": 0, "too_close_to_tell": 1}, "on_each_pair's_order": {"agree": 2, "disagree": 0, "too_close_to_tell": 1}}, "all methods": {"on_each_member's_sign": {"agree": 2, "disagree": 0, "too_close_to_tell": 1}, "on_each_pair's_order": {"agree": 1, "disagree": 0, "too_close_to_tell": 2}}, "r²SCAN+rVV10 against rev-vdW-DF2": {"on_each_member's_sign": {"agree": 2, "disagree": 0, "too_close_to_tell": 1}, "on_each_pair's_order": {"agree": 2, "disagree": 0, "too_close_to_tell": 1}, "mean_difference": -0.0833, "mean_absolute_difference_as_percent_of_the_mean_size": 45.5, "mean_absolute_difference_in_changes_between_members_as_percent_of_their_mean_size": 40.7}, "optB88-vdW against rev-vdW-DF2": {"on_each_member's_sign": {"agree": 2, "disagree": 0, "too_close_to_tell": 1}, "on_each_pair's_order": {"agree": 3, "disagree": 0}, "mean_difference": 0.0467, "mean_absolute_difference_as_percent_of_the_mean_size": 29.1, "mean_absolute_difference_in_changes_between_members_as_percent_of_their_mean_size": 33.3}, "RPBE against rev-vdW-DF2": {"on_each_member's_sign": {"agree": 2, "disagree": 0, "too_close_to_tell": 1}, "on_each_pair's_order": {"agree": 2, "disagree": 0, "too_close_to_tell": 1}, "mean_difference": 0.0933, "mean_absolute_difference_as_percent_of_the_mean_size": 50.9, "mean_absolute_difference_in_changes_between_members_as_percent_of_their_mean_size": 44.4}}}, {"quantity": "the barrier, as the rise from the reactants to the highest of them, the top and the products, in eV", "methods_and_checks": ["Plane-wave PAW DFT. rev-vdW-DF2 made the structures and vibrations, from starts that learned potentials proposed, and r²SCAN+rVV10, optB88-vdW and RPBE are single points on those structures. optB88-vdW is close kin to rev-vdW-DF2, so their agreement shows little, and RPBE has no dispersion, so it binds large fragments too weakly. A star marks what is adsorbed. Each fragment is alone in its cell on a clean face, where a film that grows is crowded and rough. Energies are electronic, with no zero-point energy unless they say so. Against 15 barriers of small molecules on Ru, Rh, Ir and NiAl, derived from measurements (three are those of functionals that match molecular beams, one of them RPBE), the mean absolute error was 0.41 eV (46% of the mean size) in rev-vdW-DF2, 0.50 (55%) in r²SCAN+rVV10, 0.35 (39%) in optB88-vdW and 0.16 (18%) in RPBE. On average rev-vdW-DF2 put the 7 from the gas 0.56 eV (77%) too low, the 5 splittings on the surface 0.29 eV (31%) too low and the 3 recombinations 0.28 eV (22%) too high. In rev-vdW-DF2, 29 differences between them of over 0.2 eV (0.87 on average) were 58% off, and 86% had the right sign. So rev-vdW-DF2 missed our pass mark (0.2 eV and 25%, with differences under 50% off and 85% right in sign). RPBE met it. Trends between faces are barely tested. No measured case had a halogen, a precursor or a large ligand, or was on Mo or a silicide."], "members": [{"member": "Ir(111)", "rev-vdW-DF2": 1.45, "r²SCAN+rVV10": 1.58, "optB88-vdW": 1.47, "RPBE": 1.48}, {"member": "Rh(111)", "rev-vdW-DF2": 1.44, "r²SCAN+rVV10": 1.45, "optB88-vdW": 1.57, "RPBE": 1.6}, {"member": "Ru(10-15)", "rev-vdW-DF2": 1.5, "r²SCAN+rVV10": 1.56, "optB88-vdW": 1.55, "RPBE": 1.84}], "agreement": {"margin": 0.05, "all methods but RPBE": {"on_each_member's_sign": {"agree": 3, "disagree": 0}, "on_each_pair's_order": {"agree": 0, "disagree": 1, "too_close_to_tell": 2}}, "all methods": {"on_each_member's_sign": {"agree": 3, "disagree": 0}, "on_each_pair's_order": {"agree": 0, "disagree": 1, "too_close_to_tell": 2}}, "r²SCAN+rVV10 against rev-vdW-DF2": {"on_each_member's_sign": {"agree": 3, "disagree": 0}, "on_each_pair's_order": {"agree": 1, "disagree": 0, "too_close_to_tell": 2}, "mean_difference": 0.0667, "mean_absolute_difference_as_percent_of_the_mean_size": 4.6, "mean_absolute_difference_in_changes_between_members_as_percent_of_their_mean_size": null}, "optB88-vdW against rev-vdW-DF2": {"on_each_member's_sign": {"agree": 3, "disagree": 0}, "on_each_pair's_order": {"agree": 0, "disagree": 0, "too_close_to_tell": 3}, "mean_difference": 0.0667, "mean_absolute_difference_as_percent_of_the_mean_size": 4.6, "mean_absolute_difference_in_changes_between_members_as_percent_of_their_mean_size": null}, "RPBE against rev-vdW-DF2": {"on_each_member's_sign": {"agree": 3, "disagree": 0}, "on_each_pair's_order": {"agree": 1, "disagree": 0, "too_close_to_tell": 2}, "mean_difference": 0.177, "mean_absolute_difference_as_percent_of_the_mean_size": 12.1, "mean_absolute_difference_in_changes_between_members_as_percent_of_their_mean_size": null}}}]}